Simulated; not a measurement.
{"formula": "Na2CdGeS4", "space_group": "I-4", "property": "refractive index and optical absorption", "method": {"name": "r²SCAN+rVV10 by independent particles, moved to HSE06's gap, without excitons, local fields, phonons or spin–orbit coupling", "program": "dft", "known_error": "In our tests on 54 crystals with direct gaps over 1.2 eV, it missed the refractive index measured below the gap by 3% on average, while Abbe numbers were about a quarter too high, and absorption near the edge was often only half the measured."}, "notes": ["The onsets share the error of HSE06's gap. In our tests on 150 semiconductors to which it gave 1 to 4 eV, HSE06 missed the measured gap by 0.3 eV on average, and was up to about 1 eV too narrow in ionic ones.", "The remaining notes are on the crystal's structure and ground state.", "The gap in r²SCAN+rVV10 is typically 20 to 30% too narrow, by our tests."], "structure": {"cell": {"a": 6.464, "c": 9.26}, "sites": [["Na", "2a", 0, 0, 0], ["Na", "2c", 0, 0.5, 0.25], ["Cd", "2b", 0, 0, 0.5], ["Ge", "2d", 0, 0.5, 0.75], ["S", "8g", 0.1983, 0.2817, 0.6277]], "relaxed_in": "r²SCAN+rVV10", "starting_structure": "a calculated one, made by putting other elements into a structure from the Materials Project or the Crystallography Open Database and relaxing it with the learned potential PET-OMat"}, "values": {"refractive_index_at_long_wavelengths": 2.1, "electronic_permittivity": 4.41, "refractive_index_at_589_nm": 2.19, "refractive_index_at_589_nm_by_polarisation": {"across c": 2.21, "along c": 2.15}, "birefringence_at_long_wavelengths": 0.066, "birefringence_at_589_nm": 0.065, "abbe_number": 17, "onset_of_direct_absorption_at_1_per_μm_eV": 3.5, "onset_above_band_gap_eV": 0.09, "onset_of_direct_absorption_at_10_per_μm_eV": 4.14, "direct_absorption_at_589_nm_per_μm": 0, "efficiency_of_an_ideal_solar_cell_0.5_μm_thick_by_direct_absorption_percent": 1.2}, "ground_state": {"method": "r²SCAN+rVV10", "program": "dft", "energy_above_hull_meV_per_atom": 20, "magnetic_order": "none"}, "notes_on_the_results": {"notes": ["Every transition is moved up by 0.59 eV, which makes the least direct gap 3.41 eV, as in HSE06. That is also its band gap.", "The transition across r²SCAN+rVV10's least direct gap, at Γ, is allowed: its Kane energy 2|p|²/m is 2.54 eV, as a mean over polarisations (0.00 across c and 7.6 along c).", "Some polarisation reaches 1 per μm at 3.42 eV, and at 3.82 eV all of them do, a spread of 0.40 eV. By axis, it is first reached at 3.82 eV across c and 3.42 eV along c.", "Up to 10 eV, the mean ε₂, smoothed by 0.1 eV, has peaks of 2.9 at 4.4 eV, 6.2 at 6.4 eV, 8.3 at 7.1 eV and 6.4 at 8.1 eV.", "The remaining notes are on the crystal's structure and ground state.", "The crystal's relaxation began in space group C2 with 8 atoms in the primitive cell, and ended within 0.03 Å of the higher symmetry of space group I-4."]}, "run_times": {"this_property": ["HSE06 single point with band energies (8 atoms, 48 k-points, bands at 3 k-points): 22 s on 16 vCPUs (Intel Xeon).", "r²SCAN+rVV10 single point with independent-particle optics (8 atoms, 96 k-points, 75 bands, k·p interpolation between the k-points): 71 s on 4 vCPUs (Intel Xeon).", "r²SCAN+rVV10 single point with independent-particle optics (8 atoms, 96 k-points, 1 k-point for the optics, 17 empty bands): 38 s on 4 vCPUs (Intel Xeon).", "Together these used 13 vCPU-minutes."]}}